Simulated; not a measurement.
{"formula": "Cu6ZnAl2", "space_group": "C2/c", "property": "electric field gradients and quadrupole couplings", "method": {"name": "r²SCAN", "program": "dft", "known_error": "In our tests on 74 crystals, 83 quadrupole couplings of various elements lay typically 10% from the measured ones, and within 25% four times in five, though small ones can be far off."}, "notes": ["The gradients are for atoms at rest. Vzz is the tensor's principal value of largest size. A coupling is the size of eQVzz/h, for the isotope's tabulated quadrupole moment Q (Stone, IAEA, INDC(NDS)-0833, 2021). A site's number counts its element's sites in the structure's order."], "caution": "Some of these results are doubtful; see the notes after them.", "values": {"sites": {"Cu1": {"Vzz_1e21_V_per_m2": -2.0, "asymmetry": 0.19, "Vzz_axis": "at 89° to its shortest bond (to Cu)", "isotope": "63Cu", "quadrupole_coupling_size_MHz": 10.6, "highest_NQR_line_MHz": 5.35}, "Cu2": {"Vzz_1e21_V_per_m2": -2.12, "asymmetry": 0.64, "Vzz_axis": "at 83° to its shortest bond (to Cu)", "isotope": "63Cu", "quadrupole_coupling_size_MHz": 11.3, "highest_NQR_line_MHz": 6.01}, "Cu3": {"Vzz_1e21_V_per_m2": -2.5, "asymmetry": 0.39, "Vzz_axis": "at 86° to its shortest bond (to Cu)", "isotope": "63Cu", "quadrupole_coupling_size_MHz": 13.3, "highest_NQR_line_MHz": 6.81}, "Zn": {"Vzz_1e21_V_per_m2": -1.16, "asymmetry": 0.43, "isotope": "67Zn", "quadrupole_coupling_size_MHz": 3.41, "highest_NQR_line_MHz": 0.99}, "Al": {"Vzz_1e21_V_per_m2": -0.45, "asymmetry": 0.32, "isotope": "27Al", "quadrupole_coupling_size_MHz": 1.59, "highest_NQR_line_MHz": 0.467}}}, "structure": {"cell": {"a": 11.846, "b": 8.614, "c": 4.395, "beta": 97.91}, "sites": [["Cu", "8f", 0.0551, 0.1254, 0.03], ["Cu", "8f", 0.1113, 0.3748, 0.3079], ["Cu", "8f", 0.2216, 0.3757, 0.8665], ["Zn", "4e", 0, 0.6243, 0.25], ["Al", "8f", 0.167, 0.1253, 0.5819]], "relaxed_in": "r²SCAN", "starting_structure": "a calculated one from the Alexandria database"}, "ground_state": {"method": "r²SCAN", "program": "dft", "energy_above_hull_meV_per_atom": 52, "magnetic_order": "none"}, "notes_on_the_results": {"notes": ["By Löwdin's projections, Cu1's d orbitals hold 9.76 electrons, and dxy + dx²−y² − (dxz + dyz)/2 − dz² is −0.01, with z along the axis of Vzz; Cu2's d orbitals hold 9.78 electrons, and dxy + dx²−y² − (dxz + dyz)/2 − dz² is −0.01, with z along the axis of Vzz; Cu3's d orbitals hold 9.75 electrons, and dxy + dx²−y² − (dxz + dyz)/2 − dz² is −0.02, with z along the axis of Vzz. These counts move charge from anions to cations, so they compare only between sites with like neighbours, and to about 0.03 electron. A positive imbalance makes Vzz more positive, but uneven p orbitals, which aren't counted, often outweigh it.", "At Zn and Al, a coarser mesh of k-points may change the gradient by up to a quarter, or by 0.04 × 10²¹ V/m² where it is small."]}, "run_times": {"this_property": ["r²SCAN single point with electric field gradients, 2 runs (18 atoms): 50 s (432 k-points) and 1.8 min (960 k-points) on 16 vCPUs (Intel Xeon).", "r²SCAN single point (18 atoms, 432 k-points): 26 s on 16 vCPUs (AMD EPYC).", "Together these used 49 vCPU-minutes."]}}